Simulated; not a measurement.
{"material": "amorphous SiO₂/largely crystalline HfO₂ with an oxide layer of Ge, at 10.9×10¹⁴ cations/cm²", "family": "thinner and thicker dipole layers between amorphous silica and largely crystalline hafnia", "design": {"dopant": "Ge", "codopant": null, "share": 50, "cations": 12}, "added_cations_1e14_per_cm2": {"Ge": 10.88}, "method": "Learned potentials made this structure. NEP89 quenched the two films, and PET-MAD relaxed them, and then, with every mass set to 25 u, melted the middle of the stack at 5000 K, held it at 3200 K for 4.5 ps, cooled it to 1400 K in 9 ps and then to 100 K, and relaxed it. r²SCAN at 500 eV (PAW, Γ point, dipole correction) then relaxed it for up to 12 steps, towards 0.12 eV/Å. Atoms tagged 0 stayed where the potentials put them, and those tagged 2 moved as one body. The undoped stacks' and crystalline oxides' values were calculated beforehand in the DFT code, with the same PAW files. A threshold shift is the vacuum step of a blank, which is the same stack with a layer of HfO₂, less this stack's. The blank's layer has as many cations as this one. What HSE06 adds to the blank is taken from a blank with eight. No cell was tested for whether bonds still join the silica to the hafnia.", "check_against_measurements": "At this dose the method failed its check. With La, Al and Y, mean shifts from the blank were 0.37 V off, where predicting no shift gives 0.29, though the three came out in the measured order. From the stack with no layer, which wasn't the check's zero, they were 0.20 V off. The measured values were interpolated or scaled from other doses, and the other elements and quantities are unchecked at this one. No measured shift was compared for Ge.", "limits": "There is no silicon channel, gate metal or fixed charge, and the layer was put at the interface by hand. The potentials have no explicit long-range electrostatics. PET-MAD's energies favour large dipoles more than r²SCAN's do, so it probably exaggerates differences between layers. The slab's free faces can set its gap. The melt's height is fixed by an assumed volume for each oxide, which the added thickness mostly repeats.", "note": "This is one small glass. Its step scatters from glass to glass by 0.6 to 1.2 V, depending on the layer, so only the mean of many is a prediction. A state's shares are as the DFT code divides it among the atoms, and another division would give other shares.", "zero_of_the_shifts": "The blank only adds HfO₂ to HfO₂, which should shift nothing, yet its vacuum step lies 0.41 ± 0.05 V from that of the stack with no layer, for an unknown cause. So the zero of these shifts is unsure by about that much, and those from the blank were mostly more negative than the measured ones. This layer's mean shift is negative from the blank and positive from the stack with no layer, so the calculation doesn't show which way it moves a threshold.", "threshold_shift_of_all_cells_V": {"mean": -0.323, "standard_error": 0.074, "cells": 127, "mean_from_the_stack_with_no_layer": 0.088}, "r2SCAN": {"vacuum_step_hafnia_less_silica_eV": -0.629, "slab_gap_eV": 3.581, "highest_filled_state_shares": {"O": 0.96, "Si": 0.0, "Hf": 0.03, "Ge": 0.01}, "lowest_empty_state_shares": {"O": 0.61, "Si": 0.01, "Hf": 0.07, "Ge": 0.31}, "threshold_shift_V": 0.068, "largest_force_left_eV_per_angstrom": 0.112, "dopants": {"Ge": {"effective_coordination_number": 4.1, "oxygen_bond_angstrom": 1.759, "share_of_its_oxygens_on_Si": 0.11, "share_of_its_oxygens_on_Hf": 0.61}}, "Si_O_Si_bridges": 45, "oxygens_on_one_Si": 6, "O_O_bonds": 0}, "structure_from_the_learned_potentials": {"cell_angstrom": [10.5, 10.5, 31.0], "elements": "O O Si Si Si O O O Si O O Si O O Si O Si O Si Si O O O O O Si O Si O O O O Si O Si Si O O Si O O O O Si O O O O O O Si O O Si O O O O O O Si O Si O Si Si O O O Si Si O O O O O O O Hf O O Hf O Hf O Hf Hf O Hf O Hf Hf O O Hf O O O Hf O O O O O O Hf O O Hf O O Hf O O Hf O Hf O Hf O Hf Hf Hf O Hf O Hf O O O Hf O O O O O O O O O Hf O O Hf O O Ge O Ge O Ge O Ge O Ge O Ge O Ge O O O O O O Ge Ge O O O O O Ge O Ge O Ge O O O", "tags": "111000111001100110111010000111100000001000100111101011110011111010111000221111211121221112211211222122211221112111112111122122111212121122111112111111111111111111111111111111111111", "positions_angstrom": [[5.097, 9.725, 11.01], [9.363, 0.136, 11.166], [0.775, 6.57, 11.062], [5.177, 0.056, 7.059], [10.236, 8.836, 7.444], [8.065, 0.122, 8.758], [8.851, 5.974, 13.818], [1.801, 10.402, 10.605], [6.253, 2.835, 11.72], [1.141, 4.42, 7.838], [4.697, 5.555, 5.878], [1.577, 3.542, 11.821], [7.607, 3.484, 12.302], [2.021, 5.082, 5.473], [1.091, 3.98, 6.272], [1.108, 6.438, 9.488], [4.639, 9.354, 12.494], [6.965, 6.523, 7.021], [8.928, 9.833, 9.846], [4.813, 4.844, 9.663], [0.513, 2.747, 12.713], [5.476, 10.496, 8.622], [7.977, 6.482, 9.425], [4.266, 1.364, 6.66], [8.49, 2.088, 7.029], [3.159, 6.142, 6.004], [2.283, 10.496, 5.688], [5.27, 0.55, 10.119], [1.08, 5.086, 11.641], [1.661, 2.612, 10.464], [4.989, 6.288, 10.395], [9.384, 10.019, 6.649], [2.674, 8.983, 6.202], [4.204, 9.258, 6.779], [2.622, 1.268, 6.672], [8.585, 3.684, 6.685], [8.774, 4.814, 7.866], [2.877, 6.382, 7.591], [2.335, 1.251, 9.852], [6.706, 0.15, 6.452], [2.934, 7.616, 5.32], [1.292, 8.655, 7.033], [1.661, 7.829, 11.6], [8.154, 0.487, 7.18], [1.854, 2.555, 6.093], [7.931, 8.735, 10.464], [3.203, 4.666, 9.507], [4.226, 0.627, 15.895], [2.987, 3.697, 12.596], [9.471, 7.399, 7.252], [4.306, 3.973, 13.471], [7.084, 4.106, 6.094], [7.11, 6.693, 11.868], [9.475, 10.145, 12.718], [6.407, 1.446, 10.881], [4.711, 7.752, 12.554], [10.009, 3.853, 5.839], [5.543, 4.683, 8.242], [3.1, 9.747, 12.764], [9.726, 6.945, 11.314], [8.217, 7.201, 10.816], [6.675, 4.69, 15.693], [1.762, 9.432, 11.915], [2.164, 1.002, 8.232], [5.501, 6.527, 11.906], [2.068, 5.464, 8.654], [5.48, 3.802, 10.673], [3.916, 1.436, 10.145], [5.315, 2.742, 13.086], [8.352, 6.4, 7.884], [6.032, 5.204, 6.768], [10.206, 9.215, 9.025], [9.373, 3.329, 24.036], [1.868, 10.19, 23.417], [7.16, 6.352, 20.434], [2.946, 6.504, 15.832], [9.393, 10.473, 16.231], [8.049, 0.395, 18.625], [3.31, 8.59, 23.865], [1.265, 8.9, 15.758], [7.686, 4.354, 22.041], [8.617, 9.266, 19.945], [9.952, 8.673, 25.68], [5.864, 3.676, 22.638], [1.898, 1.595, 25.342], [3.079, 1.553, 23.679], [7.903, 4.319, 14.102], [5.022, 5.73, 22.724], [6.686, 3.672, 17.602], [4.127, 3.372, 23.831], [8.685, 1.41, 23.831], [0.587, 0.112, 21.748], [2.935, 5.195, 18.252], [6.809, 4.746, 24.576], [5.887, 10.435, 22.716], [4.506, 1.271, 22.02], [9.764, 7.023, 23.794], [7.211, 7.736, 25.607], [5.935, 6.61, 24.655], [8.013, 5.319, 18.225], [9.878, 10.164, 23.54], [1.503, 3.545, 23.542], [1.979, 8.641, 25.495], [10.04, 1.77, 22.288], [4.361, 0.416, 18.982], [0.624, 6.916, 25.255], [1.722, 6.805, 23.557], [2.022, 1.767, 21.934], [5.93, 7.451, 21.594], [2.342, 5.248, 21.672], [1.891, 5.02, 25.565], [3.46, 1.659, 20.388], [1.795, 7.344, 19.799], [7.796, 2.988, 19.269], [5.202, 6.215, 15.444], [10.298, 8.702, 21.218], [8.718, 5.233, 23.796], [4.858, 3.493, 20.911], [0.978, 3.54, 21.525], [5.069, 9.304, 21.077], [0.9, 6.953, 21.653], [3.022, 5.166, 23.856], [0.51, 3.378, 25.236], [10.209, 8.667, 18.241], [8.381, 8.533, 24.202], [9.894, 1.413, 25.523], [3.412, 8.825, 19.965], [10.153, 5.165, 22.04], [7.44, 8.189, 18.8], [7.378, 10.326, 24.199], [3.857, 4.995, 19.957], [9.914, 5.204, 25.576], [0.651, 6.346, 17.173], [5.395, 8.381, 23.418], [7.419, 6.935, 23.154], [4.483, 6.954, 20.216], [3.94, 6.756, 24.917], [4.306, 0.014, 24.103], [9.996, 6.346, 19.918], [2.215, 10.413, 20.392], [8.595, 4.807, 20.281], [6.852, 1.884, 22.933], [7.507, 9.266, 21.635], [0.686, 10.263, 25.129], [9.882, 0.514, 20.082], [9.099, 0.913, 13.632], [10.153, 8.936, 16.451], [1.439, 3.88, 16.123], [6.724, 6.542, 18.588], [0.966, 1.452, 15.237], [2.786, 8.243, 16.328], [4.24, 8.451, 15.324], [1.062, 2.285, 16.773], [5.581, 10.099, 13.59], [4.058, 1.299, 17.486], [5.624, 4.996, 18.832], [0.453, 7.117, 18.701], [4.127, 4.4, 14.994], [8.262, 7.542, 14.296], [6.558, 7.338, 14.512], [2.715, 8.218, 21.938], [6.706, 9.741, 16.254], [5.192, 5.332, 12.985], [5.688, 6.884, 17.174], [7.296, 2.043, 16.521], [7.82, 0.453, 16.866], [10.282, 2.096, 14.13], [9.081, 7.746, 15.826], [0.544, 9.801, 12.906], [9.339, 3.33, 14.886], [10.058, 2.217, 17.641], [4.881, 2.78, 17.794], [9.25, 1.922, 19.184], [2.399, 3.323, 20.024], [2.054, 5.311, 16.822], [2.322, 1.574, 17.738], [5.288, 9.886, 15.286], [10.08, 3.33, 20.064], [3.089, 8.661, 17.942], [8.588, 8.869, 13.188]]}, "structure_after_r2SCAN": {"cell_angstrom": [10.5, 10.5, 31.0], "elements": "O O Si Si Si O O O Si O O Si O O Si O Si O Si Si O O O O O Si O Si O O O O Si O Si Si O O Si O O O O Si O O O O O O Si O O Si O O O O O O Si O Si O Si Si O O O Si Si O O O O O O O Hf O O Hf O Hf O Hf Hf O Hf O Hf Hf O O Hf O O O Hf O O O O O O Hf O O Hf O O Hf O O Hf O Hf O Hf O Hf Hf Hf O Hf O Hf O O O Hf O O O O O O O O O Hf O O Hf O O Ge O Ge O Ge O Ge O Ge O Ge O Ge O O O O O O Ge Ge O O O O O Ge O Ge O Ge O O O", "tags": "111000111001100110111010000111100000001000100111101011110011111010111000221111211121221112211211222122211221112111112111122122111212121122111112111111111111111111111111111111111111", "positions_angstrom": [[5.117, 9.644, 11.03], [9.368, 0.104, 11.196], [0.766, 6.537, 11.061], [5.177, 0.056, 7.059], [10.236, 8.836, 7.444], [8.065, 0.122, 8.758], [8.866, 5.914, 13.813], [1.791, 10.343, 10.6], [6.231, 2.769, 11.73], [1.141, 4.42, 7.838], [4.697, 5.555, 5.878], [1.582, 3.516, 11.832], [7.578, 3.402, 12.349], [2.021, 5.082, 5.473], [1.091, 3.98, 6.272], [1.104, 6.428, 9.486], [4.656, 9.284, 12.524], [6.965, 6.523, 7.021], [8.929, 9.835, 9.854], [4.818, 4.805, 9.673], [0.593, 2.685, 12.777], [5.476, 10.496, 8.622], [7.988, 6.479, 9.425], [4.266, 1.364, 6.66], [8.49, 2.088, 7.029], [3.159, 6.142, 6.004], [2.283, 10.496, 5.688], [5.268, 0.481, 10.145], [1.005, 5.031, 11.614], [1.673, 2.562, 10.488], [5.008, 6.226, 10.441], [9.384, 10.019, 6.649], [2.674, 8.983, 6.202], [4.204, 9.258, 6.779], [2.622, 1.268, 6.672], [8.585, 3.684, 6.685], [8.774, 4.814, 7.866], [2.877, 6.382, 7.591], [2.332, 1.2, 9.866], [6.706, 0.15, 6.452], [2.934, 7.616, 5.32], [1.292, 8.655, 7.033], [1.686, 7.767, 11.605], [8.154, 0.487, 7.18], [1.854, 2.555, 6.093], [7.92, 8.736, 10.452], [3.202, 4.659, 9.503], [4.333, 0.586, 15.984], [2.999, 3.788, 12.567], [9.471, 7.399, 7.252], [4.321, 3.943, 13.473], [7.084, 4.106, 6.094], [7.133, 6.694, 11.878], [9.497, 10.096, 12.748], [6.405, 1.374, 10.903], [4.73, 7.678, 12.614], [10.009, 3.853, 5.839], [5.543, 4.683, 8.242], [3.115, 9.682, 12.761], [9.732, 6.962, 11.306], [8.222, 7.206, 10.813], [6.727, 4.606, 15.749], [1.777, 9.372, 11.915], [2.164, 1.002, 8.232], [5.537, 6.474, 11.944], [2.068, 5.464, 8.654], [5.482, 3.72, 10.642], [3.907, 1.348, 10.188], [5.247, 2.659, 13.058], [8.352, 6.4, 7.884], [6.032, 5.204, 6.768], [10.206, 9.215, 9.025], [9.418, 3.226, 24.159], [1.913, 10.087, 23.54], [7.253, 6.303, 20.559], [3.03, 6.44, 15.943], [9.471, 10.388, 16.327], [8.111, 0.293, 18.714], [3.355, 8.487, 23.988], [1.369, 8.874, 15.895], [7.72, 4.259, 22.144], [8.658, 9.168, 20.052], [9.997, 8.57, 25.803], [5.91, 3.568, 22.772], [1.943, 1.492, 25.465], [3.124, 1.45, 23.802], [7.92, 4.267, 14.131], [5.075, 5.63, 22.862], [6.762, 3.601, 17.688], [4.172, 3.269, 23.954], [8.73, 1.307, 23.954], [0.636, 0.004, 21.867], [3.029, 5.104, 18.337], [6.854, 4.643, 24.699], [5.933, 10.335, 22.846], [4.565, 1.183, 22.158], [9.809, 6.92, 23.917], [7.256, 7.633, 25.73], [5.98, 6.507, 24.778], [8.082, 5.232, 18.32], [9.924, 10.062, 23.663], [1.548, 3.442, 23.665], [2.024, 8.538, 25.618], [10.112, 1.668, 22.418], [4.428, 0.376, 19.084], [0.67, 6.813, 25.378], [1.767, 6.702, 23.68], [2.076, 1.674, 22.048], [5.977, 7.349, 21.725], [2.388, 5.152, 21.774], [1.936, 4.917, 25.688], [3.526, 1.57, 20.519], [1.856, 7.258, 19.909], [7.855, 2.887, 19.365], [5.273, 6.151, 15.528], [10.344, 8.591, 21.324], [8.763, 5.13, 23.919], [4.894, 3.395, 21.046], [1.026, 3.433, 21.643], [5.117, 9.212, 21.2], [0.956, 6.838, 21.766], [3.067, 5.063, 23.979], [0.555, 3.275, 25.359], [10.262, 8.556, 18.331], [8.426, 8.43, 24.325], [9.939, 1.31, 25.646], [3.471, 8.719, 20.092], [10.196, 5.057, 22.161], [7.511, 8.098, 18.865], [7.423, 10.223, 24.322], [3.917, 4.891, 20.062], [9.96, 5.101, 25.7], [0.755, 6.292, 17.264], [5.44, 8.278, 23.541], [7.463, 6.84, 23.279], [4.541, 6.848, 20.346], [3.985, 6.653, 25.04], [4.351, -0.089, 24.226], [10.088, 6.196, 20.011], [2.287, 10.306, 20.53], [8.636, 4.699, 20.392], [6.899, 1.789, 23.068], [7.556, 9.184, 21.733], [0.731, 10.16, 25.252], [9.931, 0.414, 20.197], [9.16, 0.858, 13.684], [10.237, 8.852, 16.543], [1.472, 3.814, 16.233], [6.796, 6.452, 18.709], [1.004, 1.408, 15.299], [2.873, 8.176, 16.452], [4.314, 8.392, 15.426], [1.116, 2.203, 16.856], [5.582, 10.031, 13.629], [4.132, 1.247, 17.58], [5.724, 4.896, 19.003], [0.518, 7.017, 18.807], [4.156, 4.362, 14.997], [8.323, 7.489, 14.334], [6.625, 7.278, 14.591], [2.771, 8.107, 22.065], [6.808, 9.674, 16.253], [5.299, 5.248, 13.001], [5.757, 6.739, 17.274], [7.379, 1.966, 16.639], [7.894, 0.363, 16.954], [10.331, 2.047, 14.186], [9.224, 7.659, 15.821], [0.562, 9.728, 12.91], [9.361, 3.281, 14.905], [10.125, 2.121, 17.741], [4.939, 2.744, 17.861], [9.314, 1.822, 19.284], [2.454, 3.218, 20.129], [2.136, 5.234, 16.914], [2.386, 1.478, 17.789], [5.351, 9.828, 15.34], [10.131, 3.213, 20.185], [3.214, 8.573, 18.06], [8.598, 8.824, 13.212]]}, "run_times": ["melt and quench of 2 cells with the learned potential PET-MAD, 64 runs (180 atoms): 3,212 to 9,440 s each on 4 vCPUs (AMD EPYC, Intel Xeon).", "r²SCAN relaxation, 128 runs (180 atoms): 86 to 940 s each on 16 vCPUs (AMD EPYC, Intel Xeon).", "HSE06 single point, 4 runs (180 atoms): 495 to 1,134 s each on 16 vCPUs (AMD EPYC)."]}